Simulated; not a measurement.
{"formula": "NiPt", "space_group": "Pmmm", "property": "electric field gradients and quadrupole couplings", "method": {"name": "r²SCAN", "program": "our DFT code", "known_error": "These runs use our DFT code's usual PAW data, as the ground state did."}, "notes": ["The gradients are for atoms at rest. Vzz is the tensor's principal value of largest size. A coupling is the size of eQVzz/h, for the isotope's tabulated quadrupole moment Q (Stone, IAEA, INDC(NDS)-0833, 2021). A site's number counts its element's sites in the structure's order.", "Spin–orbit coupling is left out, which can move the gradients at and beside Pt. In our tests it moved some heavy elements' by next to nothing, and Bi's in Bi₂Se₃ by over half.", "The gradients are those of the magnetic state, whose order, uneven filling of the orbitals or slight distortion can give a site a gradient or an asymmetry that the structure's symmetry forbids. Where it makes a site's atoms differ, the largest is given. An NQR line leaves out the hyperfine field of that order, which would split it.", "The remaining notes are on the crystal's structure and ground state.", "r²SCAN can give a metal moments that are too large, or that the real one lacks, and can choose the wrong order."], "caution": "Some of these results are doubtful; see the notes after them.", "values": {"sites": {"Ni1": {"Vzz_1e21_V_per_m2": 2.71, "asymmetry": 0.19, "isotope": "61Ni", "quadrupole_coupling_size_MHz": 10.6, "highest_NQR_line_MHz": 5.33}, "Ni2": {"Vzz_1e21_V_per_m2": 3.61, "asymmetry": 0.4, "isotope": "61Ni", "quadrupole_coupling_size_MHz": 14.1, "highest_NQR_line_MHz": 7.26}, "Ni3": {"Vzz_1e21_V_per_m2": -1.55, "asymmetry": 0.55, "isotope": "61Ni", "quadrupole_coupling_size_MHz": 6.05, "highest_NQR_line_MHz": 3.18}, "Ni4": {"Vzz_1e21_V_per_m2": -2.22, "asymmetry": 0.38, "isotope": "61Ni", "quadrupole_coupling_size_MHz": 8.68, "highest_NQR_line_MHz": 4.45}, "Pt1": {"Vzz_1e21_V_per_m2": -1.95, "asymmetry": 0.12, "Vzz_axis": "along c (along its bonds to Ni and Pt)"}, "Pt2": {"Vzz_1e21_V_per_m2": -5.69, "asymmetry": 0.25, "Vzz_axis": "at 32° to its shortest bond (to Pt)"}}}, "structure": {"cell": {"a": 3.692, "b": 5.355, "c": 8.02}, "sites": [["Ni", "1a", 0, 0, 0], ["Ni", "1e", 0, 0.5, 0], ["Ni", "2p", 0.5, 0.2353, 0.5], ["Ni", "2q", 0, 0, 0.3435], ["Pt", "2r", 0, 0.5, 0.3399], ["Pt", "4v", 0.5, 0.2446, 0.1682]], "relaxed_in": "r²SCAN", "starting_structure": "a calculated one from the Alexandria database"}, "ground_state": {"method": "r²SCAN", "program": "our DFT code", "energy_above_hull_meV_per_atom": 63, "magnetic_order": "ferromagnetic"}, "notes_on_the_results": {"notes": ["At Pt1, a coarser mesh of k-points changes the gradient by 13%.", "At Pt2, a coarser mesh of k-points changes the gradient by 6%.", "By Löwdin's projections in our DFT code, Pt1's d orbitals hold 9.00 electrons, and dxy + dx²−y² − (dxz + dyz)/2 − dz² is +0.06, with z along the axis of Vzz; Pt2's d orbitals hold 9.01 electrons, and dxy + dx²−y² − (dxz + dyz)/2 − dz² is +0.06, with z along the axis of Vzz. These counts move charge from anions to cations, so they compare only between sites with like neighbours, and to about 0.03 electron. A positive imbalance makes Vzz more positive, but uneven p orbitals, which aren't counted, often outweigh it.", "The gradient at Pt1 and Pt2 is what is left of large parts that cancel.", "The gradient at Ni1, Ni2, Ni3 and Ni4 is less sure than the known error says. In our repeats of gradients over 0.3 × 10²¹ V/m² that passed our other checks, our DFT code's and VASP's sizes differed by over a quarter at 17 of 48 sites of Ni, against 4% of the sites of most other elements.", "At Ni1, Ni2, Ni3 and Ni4, a coarser mesh of k-points may change the gradient by up to a quarter, or by 0.04 × 10²¹ V/m² where it is small.", "We haven't compared a gradient at Pt1 and Pt2 with measurement, so the known error doesn't cover it.", "The remaining notes are on the crystal's structure and ground state.", "The crystal lies 63 meV per atom above another structure of this formula, one from the Materials Project in space group P4/mmm."]}, "run_times": {"this_property": ["Our DFT code, r²SCAN single point with electric field gradients (12 atoms, 1,170 k-points, spin-polarised): 75 s on 16 vCPUs (Intel Xeon).", "Our DFT code, r²SCAN single point with electric field gradients on a coarser k-mesh as a check (12 atoms, 550 k-points, spin-polarised): 85 s on 16 vCPUs (Intel Xeon).", "Our DFT code, r²SCAN single point (12 atoms, 550 k-points, spin-polarised): 2.2 min on 16 vCPUs (Intel Xeon).", "Together these used 78 vCPU-minutes."]}}